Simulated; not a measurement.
{"formula": "BaYFe4O7", "space_group": "P2_1", "property": "magnetic ordering temperature, exchange couplings and magnons", "method": {"name": "r²SCAN linear response, with a classical Monte Carlo", "program": "The DFT code and UppASD 6.0.2"}, "notes": ["The spins are turned slightly, with all the electrons free to relax, and the energy is mapped on E = −Σ J e·e over pairs of unit vectors, so a positive J favours parallel spins.", "In a ferrimagnet the Curie–Weiss temperature describes only the susceptibility far above the transition, and says little about the transition itself.", "The response leaves out the U with which the crystal was relaxed.", "The Curie–Weiss temperature is much rougher than an ordering temperature, and can have the wrong sign where couplings compete.", "A coupling's neighbours are the number of such pairs that an atom of its first site has, on average.", "An element's sites are numbered as they come in the structure.", "The remaining notes are on the crystal's structure and ground state.", "In our tests on oxides, the gap in r²SCAN with a U missed measured ones by 0.5 eV on average, and was about as often too wide as too narrow.", "r²SCAN+U can choose the wrong magnetic order, or give one to a crystal that really has none.", "With a U, an order of the d orbitals can distort a crystal far more than it really does."], "caution": "Some of these results are doubtful; see the notes after them.", "structure": {"cell": {"a": 6.266, "b": 9.175, "c": 6.293, "beta": 91}, "sites": [["Ba", "2a", 0.231, 0, 0.2657], ["Y", "2a", 0.2461, 0.2522, 0.7521], ["Fe", "2a", 0.0088, 0.8739, 0.768], ["Fe", "2a", 0.2433, 0.6263, 0.4941], ["Fe", "2a", 0.2835, 0.63, 0.9729], ["Fe", "2a", 0.4971, 0.87, 0.7302], ["O", "2a", 0.029, 0.2422, 0.4579], ["O", "2a", 0.0482, 0.7785, 0.0344], ["O", "2a", 0.219, 0.4961, 0.74], ["O", "2a", 0.2377, 0.495, 0.2322], ["O", "2a", 0.2441, 1, 0.7195], ["O", "2a", 0.4381, 0.2194, 0.0564], ["O", "2a", 0.4573, 0.776, 0.4374]], "relaxed_in": "r²SCAN+U (U = 2.5 eV on Fe)", "starting_structure": "a calculated one from the Materials Project"}, "values": {"curie_temperature_K": 90, "mean_field_temperature_K": 335, "curie_weiss_temperature_K": -363, "model_keeps_the_order": true, "magnon_bandwidth_meV": 64, "spin_wave_stiffness_meV_Å2": 237, "exchange_stiffness_pJ_per_m": 0.52, "mean_spins_with_what_they_induce_μB": {"Fe1": 4.66, "Fe4": 3.83, "Fe3": 4.0, "Fe2": 3.84}, "chief_couplings": [{"pair": "Fe4–Fe3", "distance_Å": 3.01, "neighbours": 1, "spins": "opposed", "J_meV": -36.1}, {"pair": "Fe3–Fe2", "distance_Å": 3.02, "neighbours": 1, "spins": "opposed", "J_meV": -24.3}, {"pair": "Fe1–Fe4", "distance_Å": 3.07, "neighbours": 1, "spins": "opposed", "J_meV": -35.9}, {"pair": "Fe1–Fe3", "distance_Å": 3.09, "neighbours": 1, "spins": "parallel", "J_meV": 26.1}, {"pair": "Fe1–Fe3", "distance_Å": 3.41, "neighbours": 1, "spins": "parallel", "J_meV": -9.9}, {"pair": "Fe4–Fe2", "distance_Å": 3.11, "neighbours": 1, "spins": "parallel", "J_meV": -20.0}, {"pair": "Fe4–Fe2", "distance_Å": 3.2, "neighbours": 1, "spins": "parallel", "J_meV": -10.5}, {"pair": "Fe1–Fe2", "distance_Å": 3.22, "neighbours": 1, "spins": "opposed", "J_meV": -14.4}, {"pair": "Fe1–Fe2", "distance_Å": 3.24, "neighbours": 1, "spins": "opposed", "J_meV": -27.7}]}, "ground_state": {"method": "r²SCAN+U", "program": "dft", "energy_above_hull_meV_per_atom": 39, "magnetic_order": "ferrimagnetic"}, "notes_on_the_results": {"notes": ["In this calculation it is an insulator, with a gap of 0.35 eV. That is judged on a k-mesh, between whose points so narrow a gap may close. The moments on O1 (0.11 μB), O7 (0.18 μB) and O2 (0.26 μB) count as induced, and not as spins. Induced moments are by Hirshfeld's partitioning.", "All of one atom's couplings add up to: Fe1 +109, Fe4 +67.0, Fe3 +99.8, Fe2 +47.5 meV. In such a sum each counts as positive where it favours this order. The model fades them out between 7 and 14 Å, and each sum is of the faded ones, though the chief couplings are given whole. Couplings that aren't listed change these sums markedly. In the model, parallel spins lie 89 meV per spin above this order, with the structure held.", "In the model this order is stable against every small turn, so no spiral, canting or other order lies lower.", "The magnons are from linear spin-wave theory without anisotropy. Their stiffness is the geometric mean of three principal values that run from 49 to 990 meV Å².", "The response is on a k-mesh of 72 points, with a smearing of 0.05 eV.", "With the same couplings, quantum spins that all had one S would have mean-field and Curie–Weiss temperatures (S + 1)/S times as large as these classical ones. But the model's moments differ in size, and if the real spins do too, no such factor holds.", "For Cr, Mn, Fe and Ni, r²SCAN's couplings are usually too strong (judging by Alaei et al., arXiv:2504.15764). Classical spins order too low, which partly hides that in the temperature.", "The remaining notes are on the crystal's structure and ground state.", "The crystal's relaxation began in space group F-43m with 13 atoms in the primitive cell, and didn't keep that symmetry.", "The lowest calculated mixture of competing phases rests on the fitted energy of Fe, with which that metal's compounds are usually off by 0.1 eV for each of its atoms, and seldom by over 0.3. Alloys and other metal-rich compounds of Fe are left out in r²SCAN+U, and one of them might lower the mixture."]}, "run_times": {"this_property": ["r²SCAN single point (26 atoms, 36 k-points, spin-polarised, light settings): 32 s on 16 vCPUs (AMD EPYC).", "r²SCAN single point with exchange couplings (26 atoms, 72 k-points, spin-polarised): 20 min on 16 vCPUs (Intel Xeon).", "UppASD, classical Heisenberg Monte Carlo temperature scan with the model's ground state and spin waves (8 spins and 1,026 couplings per cell, supercells of some thousands of spins): 2.4 min on 2 vCPUs (AMD EPYC).", "Together these used 5.5 vCPU-hours."]}}